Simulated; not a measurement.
{"formula": "Ba(O2)5", "space_group": "P4/mcc", "property": "relaxed structure and formation energy", "method": {"name": "r²SCAN+rVV10", "program": "dft", "known_error": "On layered crystals in our tests, it missed measured formation enthalpies by 0.08 eV per atom and volumes by 1.9% on average. Its competing phases and elements may have used one too. Put on one zero, their energies agreed within 0.13 meV per atom in nine of ten, but about one magnetic run in fifty ended in another state."}, "notes": ["A learned potential took the relaxation's first steps, and DFT finished it. No distortion of lower symmetry was looked for, except any that an order of spins or orbitals brings, so the crystal may be unstable against one.", "The hull is built from a list of measured and predicted phases of these elements, in the same method. Most of those were relaxed by a learned potential and then loosely by DFT, which in a few left the potential's cell as it was.", "A label such as O1 counts that element's sites, in the structure's order.", "The formation energy is relative to bcc Ba and O₂ molecules.", "Where the moments lie on non-metals, the gap in r²SCAN+rVV10 can be far narrower than a hybrid functional's.", "r²SCAN+rVV10 can choose the wrong magnetic order, or give one to a crystal that really has none."], "caution": "Some of these results are doubtful; see the notes after them.", "values": {"formation_energy_eV_per_atom": -0.473, "energy_above_hull_meV_per_atom": 168, "cohesive_energy_eV_per_atom": 3.27, "band_gap_eV": 0.23, "gap_is_direct": true, "least_direct_gap_eV": 0.23, "density_g_per_cm3": 2.97, "volume_Å3_per_atom": 15.1, "magnetic_order": "ferrimagnetic", "kind_of_order_is_decided_in_this_method": false, "net_moment_μB_per_formula_unit": 0.0, "dimensions_of_bonding": 2, "is_polar": false, "nearest_neighbours_Å": {"O–O": 1.2, "Ba–O": 2.75}, "neighbours": {"Ba": "8 O at 2.75 Å [BaO₈ cube]", "O1": "1 O at 1.20 Å", "O2": "1 O at 1.25 Å and 1 Ba at 2.75 Å"}, "lowest_mixture_of_other_formulas": [{"formula": "O2", "space_group": "P4_2/mnm", "share_of_atoms": 0.727, "formation_energy_eV_per_atom": -0.069, "structure_is_from": "the Materials Project"}, {"formula": "BaO2", "space_group": "I4/mmm", "share_of_atoms": 0.273, "formation_energy_eV_per_atom": -2.167, "structure_is_from": "the Materials Project"}], "energy_above_that_mixture_meV_per_atom": 168}, "structure": {"cell": {"a": 5.759, "c": 10.014}, "sites": [["Ba", "2a", 0, 0, 0.25], ["O", "4h", 0.5, 0.5, 0.0601], ["O", "16n", 0.0413, 0.3994, 0.1014]], "relaxed_in": "r²SCAN+rVV10", "before_relaxation": {"source": "a calculated one from the Materials Project", "space_group": "P4/mcc", "cell": {"a": 5.711, "c": 10.254}, "sites": [["Ba", "2a", 0, 0, 0.25], ["O", "4h", 0.5, 0.5, 0.0594], ["O", "16n", 0.0684, 0.4107, 0.1014]]}}, "notes_on_the_results": {"notes": ["The strongest bonds, judged by their lengths, form layers and separate O₂ groups, and the shortest contact between those is O–O at 2.03 Å. That joins two of one kind.", "Another structure of this formula, one from the Materials Project in space group P4/mcc too, lies 1 meV per atom below the crystal, which counts as a tie, and has nearly the same volume.", "The magnetic order is undecided, since the lowest states are too close to rank with confidence.", "The gap depends on the order: in r²SCAN+rVV10 and on the same k-points, another state, with opposed spins and no net moment, has a gap that is 0.15 eV wider.", "The band gap is direct, at Γ. Both edges of the gap belong to the spin of the positive moments."]}, "run_times": {"relaxation_and_ground_state": ["The learned potential PET-MAD, first guess at the structure, which DFT may not use (22 atoms): 11 s on 4 vCPUs (Intel Xeon).", "r²SCAN+rVV10 single point, 2 runs (22 atoms): 6 s (75 k-points, light settings) and 19 s (36 k-points, spin-polarised) on 4 vCPUs (AMD EPYC).", "r²SCAN+rVV10 single point, 8 runs (spin-polarised, light settings): from 6 s (22 atoms, 75 k-points) to 26 s (88 atoms, 16 k-points) on 16 vCPUs (AMD EPYC), summing to 99 s.", "r²SCAN+rVV10 relaxation, 3 runs (22 atoms, spin-polarised): from 13 s (128 k-points, 2 steps) to 18 s (64 k-points, 10 steps) on 16 vCPUs (AMD EPYC), summing to 44 s.", "r²SCAN+rVV10 single point with band energies, 2 runs (22 atoms, 128 k-points, spin-polarised): 11 s (bands at 3 k-points) and 27 s (bands at 63 k-points) on 16 vCPUs (AMD EPYC).", "Together these used 51 vCPU-minutes."]}}